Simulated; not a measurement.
{"formula": "TiVMoO6", "space_group": "P4_2nm", "property": "altermagnetism and spin splitting", "method": {"name": "r²SCAN+U (U = 1.4 eV on Ti, 1 eV on V and 2.7 eV on Mo)", "program": "dft", "known_error": "Its classing of a given order agreed with a second analysis for all 137 antiferromagnets in our tests, and r²SCAN overstated the largest splitting by 40% in the one metal that we set against photoemission (Yang et al., arXiv:2405.12575)."}, "notes": ["In the calculated order, spins are opposed in all of the Mo–V pairs at 3.01 Å and in none at 3.60 Å. The real crystal's pattern can be another.", "A mean splitting is over a k-mesh with points where symmetry allows no splitting, which in our tests made it typically 5% too low, and can hide most of a small one.", "The remaining notes are on the crystal's structure and ground state.", "The gap in r²SCAN+U may be too narrow, but a U on Mo or W can also open a gap in a crystal that is really a metal.", "r²SCAN+U can choose the wrong magnetic order, or give one to a crystal that really has none."], "structure": {"cell": {"a": 4.593, "c": 9.11}, "sites": [["Ti", "2a", 0, 0, 0], ["V", "2a", 0, 0, 0.3391], ["Mo", "2a", 0, 0, 0.6692], ["O", "4c", 0.1965, 0.1965, 0.8437], ["O", "4c", 0.2014, 0.2014, 0.5073], ["O", "4c", 0.2053, 0.2053, 0.1731]], "relaxed_in": "r²SCAN+U (U = 1.4 eV on Ti, 1 eV on V and 2.7 eV on Mo)", "starting_structure": "a calculated one from the Alexandria database"}, "values": {"is_altermagnet": true, "largest_spin_moment_within_a_sphere_μB": 1.45, "wave_type": "d", "mean_splitting_in_the_top_1_eV_of_filled_states_eV": 0.115, "mean_splitting_in_the_bottom_1_eV_of_empty_states_eV": 0.095, "largest_splitting_in_those_filled_states_eV": 0.483, "is_clearly_below_other_sorts_of_order": true, "best_other_order_less_best_altermagnet_meV_per_magnetic_atom": 3.3}, "ground_state": {"method": "r²SCAN+U", "program": "dft", "energy_above_hull_meV_per_atom": 29, "magnetic_order": "antiferromagnetic"}, "notes_on_the_results": {"notes": ["It is an altermagnet, of d-wave type. No translation or inversion takes one spin's atoms to the other's, but a fourfold screw rotation does. So the two spins' bands are split, with a sign that changes across two surfaces through Γ. Of the orders that were searched, the best that isn't an altermagnet lies 3.3 meV per V or Mo atom higher. An order that alternates from cell to cell is no altermagnet. For each of the 5 distinct ways to double the cell, the one that is most like this order was also run, with no atom moved from this order's own relaxed structure. The lowest of those, which alternates across the (001) planes, lies 6.6 meV per V or Mo atom higher. The energy that is given for the best other order counts the lowest of the doubled cells too.", "The splittings leave out spin–orbit coupling, and are between each band and the same band of the other spin at its k-point. The largest splitting found in the top 1 eV of the filled states is 0.48 eV, between −1.36 and −0.88 eV from the valence top, at a point near k = (0.25, 0.25, 0). Bands are paired in order of energy, which understates a splitting where they cross. Here k is in the reciprocal axes of the conventional cell."]}, "run_times": {"this_property": ["r²SCAN+U single point (18 atoms, 128 k-points, spin-polarised): 51 s on 4 vCPUs (AMD EPYC).", "r²SCAN+U single point, 5 runs (36 atoms, 64 k-points, spin-polarised): 19 to 57 s each on 16 vCPUs (AMD EPYC), summing to 2.9 min.", "Together these used 50 vCPU-minutes."]}}